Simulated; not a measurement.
{"formula": "KLiSn2Cl6", "space_group": "P1", "property": "relaxed structure and formation energy", "method": {"name": "r²SCAN+rVV10", "program": "dft"}, "notes": ["The values with spin–orbit coupling rest on a further run, with no atom moved. All the others leave it out.", "The hull is built from a list of measured and predicted phases of these elements, in the same method. Most of those were relaxed by a learned potential and then loosely by DFT, which in a few left the potential's cell as it was.", "A label such as Sn1 counts that element's sites, in the structure's order.", "The formation energy is relative to bcc K, bcc Li, grey Sn and Cl₂ molecules.", "Our list of phases has no other structure of this formula, so none was compared.", "The gap of a halide in r²SCAN+rVV10 is typically 25 to 35% too narrow, by our tests."], "caution": "Some of these results are doubtful; see the notes after them.", "structure": {"cell": {"a": 6.697, "b": 6.743, "c": 7.599, "alpha": 70.29, "beta": 71.36, "gamma": 64.98}, "sites": [["K", "1a", 0, 0, 0], ["Li", "1a", 0.5147, 0.4331, 0.5368], ["Sn", "1a", 0.1615, 0.2982, 0.2966], ["Sn", "1a", 0.7052, 0.8227, 0.6962], ["Cl", "1a", 0.2423, 0.6229, 0.3212], ["Cl", "1a", 0.4202, 0.1577, 0.8458], ["Cl", "1a", 0.3637, 0.7529, 0.6885], ["Cl", "1a", 0.6789, 0.1064, 0.373], ["Cl", "1a", 0.8434, 0.5844, 0.1308], ["Cl", "1a", 0.8862, 0.322, 0.6199]], "relaxed_in": "r²SCAN+rVV10", "before_relaxation": {"source": "a calculated one from the Alexandria database", "space_group": "P1", "cell": {"a": 6.962, "b": 7.557, "c": 7.618, "alpha": 64.73, "beta": 64.76, "gamma": 64.82}, "sites": [["K", "1a", 0, 0, 0], ["Li", "1a", 0.5549, 0.4477, 0.4912], ["Sn", "1a", 0.1857, 0.3895, 0.2315], ["Sn", "1a", 0.7004, 0.8694, 0.6932], ["Cl", "1a", 0.1944, 0.641, 0.3752], ["Cl", "1a", 0.403, 0.1499, 0.8604], ["Cl", "1a", 0.4179, 0.6918, 0.7572], ["Cl", "1a", 0.6179, 0.145, 0.3563], ["Cl", "1a", 0.8, 0.635, 0.1588], ["Cl", "1a", 0.9241, 0.2312, 0.5798]]}}, "values": {"formation_energy_eV_per_atom": -1.586, "energy_above_hull_meV_per_atom": 51, "cohesive_energy_eV_per_atom": 3.32, "band_gap_eV": 3.41, "gap_is_direct": true, "least_direct_gap_eV": 3.41, "density_g_per_cm3": 2.88, "volume_Å3_per_atom": 28.64, "magnetic_order": "none", "formation_energy_with_spin_orbit_eV_per_atom": -1.58, "band_gap_with_spin_orbit_eV": 3.37, "least_direct_gap_with_spin_orbit_eV": 3.37, "dimensions_of_bonding": 3, "is_polar": true, "nearest_neighbours_Å": {"Li–Cl": 2.47, "Sn–Cl": 2.54, "K–Cl": 3.06}, "neighbours": {"K": "6 Cl at 3.06 to 3.16 Å", "Li": "5 Cl at 2.47 to 2.56 Å", "Sn1": "3 Cl (2 at 2.54 and 1 at 2.57 Å) [SnCl₃ trigonal pyramid]", "Sn2": "4 Cl (3 at 2.54 to 2.60 and 1 at 3.26 Å) [SnCl₃ trigonal pyramid; 1 more Cl at 3.39 Å]", "Cl1, Cl2, Cl3 and Cl4": "1 Li at 2.47 to 2.56 Å, 1 Sn at 2.54 to 2.60 Å and 1 K at 3.06 to 3.16 Å", "Cl5": "1 Sn at 2.54 Å and 1 K at 3.14 Å", "Cl6": "1 Li at 2.50 Å, 2 Sn at 2.57 and 3.26 Å and 1 K at 3.07 Å"}, "shortest_distances_of_other_pairs_Å": {"Li–Sn": 3.64}, "lowest_mixture_of_other_formulas": [{"formula": "KSn2Cl5", "space_group": "I4/mcm", "share_of_atoms": 0.8, "formation_energy_eV_per_atom": -1.514, "structure_is_from": "the Materials Project"}, {"formula": "LiCl", "space_group": "Fm-3m", "share_of_atoms": 0.2, "formation_energy_eV_per_atom": -2.126, "structure_is_from": "the Materials Project"}], "energy_above_that_mixture_meV_per_atom": 51}, "notes_on_the_results": {"notes": ["DFT reaches this structure both by itself and after a learned potential has taken the relaxation's first steps. No distortion of lower symmetry was looked for, except any that an order of spins or orbitals brings, so the crystal may be unstable against one.", "The crystal's relaxation moved far from the starting structure.", "Through its 5 Cl, Li shares edges with 2 Sn, and corners with 2 Sn. Through its 3 Cl, Sn1 shares corners with 2 Li and 1 Sn (Sn–Cl–Sn 111°). Through its 4 Cl, Sn2 shares edges with 2 Li, and a corner with 1 Sn (Sn–Cl–Sn 111°). That count leaves out K.", "No moments survive from a start with parallel spins.", "The band gap is direct, at the zone-boundary point k = (0.5, 0.5, 0). Here k is in the reciprocal axes of the conventional cell."], "on_the_method": {"known_error": "On compounds with a large volume per atom in our tests, it missed measured formation enthalpies by 0.06 eV per atom and volumes by 1.7% on average. Its competing phases and elements may have used any of our builds. Put on one zero, their energies agreed within 0.13 meV per atom in nine of ten, but about one magnetic run in fifty ended in another state."}}, "run_times": {"relaxation_and_ground_state": ["The learned potential PET-MAD, first guess at the structure, which DFT may not use (10 atoms): 10 s on 4 vCPUs (Intel Xeon).", "r²SCAN+rVV10 single point, 3 runs (10 atoms): from 11 s (150 k-points) to 17 s (36 k-points, spin-polarised) on 16 vCPUs (Intel Xeon), summing to 43 s.", "r²SCAN+rVV10 single point (10 atoms, 3×3×3 k-mesh): 11 s on 4 vCPUs (Intel Xeon).", "r²SCAN+rVV10 relaxation, 5 runs (10 atoms): from 5 s (3×3×3 k-mesh, 2 steps) to 26 s (36 k-points, 16 steps) on 16 vCPUs (Intel Xeon), summing to 77 s.", "r²SCAN+rVV10 single point with band energies, 2 runs (10 atoms, 48 k-points): 11 s (bands at 124 k-points) and 14 s (bands at 24 k-points) on 16 vCPUs (Intel Xeon).", "r²SCAN+rVV10 single point with band energies (10 atoms, 48 k-points, bands at 15 k-points): 27 s on 4 vCPUs (Intel Xeon).", "r²SCAN+rVV10+SOC single point with band energies (10 atoms, 3×3×3 k-mesh, bands at 12 k-points): 12 s on 16 vCPUs (Intel Xeon).", "Together these used 45 vCPU-minutes."]}}